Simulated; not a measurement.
{"formula": "C4H7N7O4", "space_group": "P-1", "property": "Bader charges", "method": {"name": "r²SCAN+rVV10, with Bader's analysis of the density", "program": "our DFT code", "known_error": "In our tests on over 100 crystals, our DFT code's and VASP's mean charges of an element differed by 0.01 e in the median, and by about 0.3 e at most, in perchlorates, where our DFT code's match a calculation with all the electrons."}, "notes": ["Sites are numbered by element in the order of the structure's list, and are given only where an element's atoms differ by 0.05 e or more.", "A Bader charge is not an oxidation state: in a salt it's usually smaller, and in an alloy it also counts how the atoms share the space.", "Our own script averages the atoms' charges, and gives any maximum of the density on a bond between two like atoms of a non-metal or metalloid to those atoms."], "caution": "The crystal's structure or ground state is in some doubt; see the notes after the results.", "values": {"mean_charges_e": {"C": 1.04, "H": 0.22, "O": -0.5, "N": -0.53}, "charges_of_unlike_sites_e": {"C1": 1.48, "C2": 0.31, "C3": 0.72, "C4": 1.66, "H1": 0.1, "H2": 0.1, "H3": 0.13, "H4": 0.07, "H5": 0.49, "H6": 0.51, "H7": 0.16, "O1": -0.5, "O2": -0.47, "O3": -0.53, "O4": -0.5, "N1": -0.66, "N2": 0.33, "N3": -1.22, "N4": -0.82, "N5": -0.72, "N6": -1.31, "N7": 0.68}, "mean_basin_volumes_Å3": {"C": 6.8, "H": 4.5, "O": 15.5, "N": 11.1}}, "structure": {"cell": {"a": 6.196, "b": 6.568, "c": 10.516, "alpha": 73.35, "beta": 87.86, "gamma": 78.72}, "sites": [["C", "2i", 0.081, 0.3998, 0.1616], ["C", "2i", 0.2137, 0.7579, 0.4986], ["C", "2i", 0.323, 0.8591, 0.2559], ["C", "2i", 0.3891, 0.2343, 0.1246], ["H", "2i", 0.0588, 0.7667, 0.4503], ["H", "2i", 0.1958, 0.8832, 0.5495], ["H", "2i", 0.1784, 0.7957, 0.2433], ["H", "2i", 0.2622, 0.6017, 0.5721], ["H", "2i", 0.3185, 0.9671, 0.8819], ["H", "2i", 0.3428, 0.6985, 0.9794], ["H", "2i", 0.4582, 0.7962, 0.2004], ["O", "2i", 0.0755, 0.2417, 0.8992], ["O", "2i", 0.2782, 0.4743, 0.7996], ["O", "2i", 0.2866, 0.1486, 0.6557], ["O", "2i", 0.3783, 0.2482, 0.4476], ["N", "2i", 0.068, 0.1995, 0.2261], ["N", "2i", 0.1038, 0.4279, 0.8451], ["N", "2i", 0.2691, 0.4348, 0.0988], ["N", "2i", 0.2681, 0.0924, 0.2028], ["N", "2i", 0.378, 0.7878, 0.3959], ["N", "2i", 0.4154, 0.8221, 0.9251], ["N", "2i", 0.4189, 0.2016, 0.5673]], "relaxed_in": "r²SCAN+rVV10", "starting_structure": "a measured one from the Crystallography Open Database"}, "ground_state": {"method": "r²SCAN+rVV10", "program": "our DFT code", "energy_above_hull_meV_per_atom": 484, "magnetic_order": "none"}, "notes_on_the_results": {"notes": ["The remaining notes are on the crystal's structure and ground state.", "Its volume ends 6% smaller than in the measured structure from which it began. The calculation leaves out thermal and zero-point expansion.", "In our tests on crystals of molecules, so narrow a gap in r²SCAN+rVV10 was typically 25 to 40% narrower than HSE06's, which may itself be too narrow."]}, "run_times": {"this_property": ["Our DFT code, r²SCAN+rVV10 single point with Bader charges (44 atoms, 108 k-points): 30 s on 16 vCPUs (AMD EPYC)."]}}